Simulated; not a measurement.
{"formula": "InP", "space_group": "F-43m", "property": "relaxed structure and ground state", "method": {"name": "PBEsol", "program": "VASP 6.6.1", "in_general": "The crystal is relaxed with density functional theory in VASP, a plane-wave PAW code, using PBEsol, a GGA functional, with spin. DFT starts from a learned potential's guess (PET-MAD or PET-OMat) where that lies near the starting structure, and from the starting structure too where the guess goes far. A few collinear magnetic orders are tried wherever a moment survives, and the relaxation keeps the starting symmetry unless such an order lowers it. All this is at 0 K, for perfectly ordered crystals, without zero-point energy, spin–orbit coupling, a Hubbard U or long-range dispersion forces. VASP gives the energies, forces and stresses, and our own optimiser moves the atoms and the cell, with the stress corrected for the finite cutoff."}, "values": {"volume_Å3_per_atom": 25.38, "density_g_per_cm3": 4.77, "formation_energy_eV_per_atom": -0.207, "band_gap_eV": 0.57, "least_direct_gap_eV": 0.57, "magnetic_order": "none"}, "structure": {"cell": {"a": 5.877}, "sites": [["In", "4a", 0, 0, 0], ["P", "4c", 0.25, 0.25, 0.25]], "relaxed_in": "PBEsol", "starting_structure": "a measured one from the Crystallography Open Database", "before_relaxation": {"space_group": "F-43m", "cell": {"a": 5.869}, "sites": [["In", "4a", 0, 0, 0], ["P", "4c", 0.25, 0.25, 0.25]]}}, "measured": ["Measured at an unlisted temperature: a = 5.869 Å (Wyckoff, Crystal Structures, volume 1, 1963; COD 9008852). The relaxed volume is 0.4% larger."], "notes_on_the_results": {"notes": ["Relaxed InP: space group F-43m, 2 atoms in the primitive cell, 25.38 Å³ per atom, 4.77 g/cm³", "Neighbours: In has 4 P at 2.54 Å [InP₄ tetrahedron]. P has 4 In at 2.54 Å.", "Formation energy: −0.207 eV per atom, from tetragonal In (space group I4/mmm) and black P (space group Cmce; measured enthalpies start from red P or else from white P, which lies higher).", "Magnetism: no moments survive from a start with parallel spins.", "Band gap (PBEsol): 0.57 eV, direct, at Γ."]}, "run_times": {"this_calculation": ["VASP, PBEsol single point, 2 runs (2 atoms): 7 s (7×7×7 k-mesh) and 9 s (5×5×5 k-mesh, spin-polarised, light settings) on 16 vCPUs (AMD EPYC).", "The learned potential PET-OMat, finite-difference Hessian to precondition DFT's relaxation (2 atoms): 9 s on 4 vCPUs (AMD EPYC).", "VASP, PBEsol relaxation (2 atoms, 6×6×6 k-mesh, 3 steps): 12 s on 16 vCPUs (AMD EPYC).", "VASP, PBEsol single point with band energies (2 atoms, 7×7×7 k-mesh, bands at 98 k-points): 16 s on 16 vCPUs (AMD EPYC).", "Together these used 12 vCPU-minutes."]}}